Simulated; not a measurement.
{"formula": "Nb5Ru6Sn", "space_group": "Immm", "property": "relaxed structure and formation energy", "method": {"name": "r²SCAN", "program": "dft", "known_error": "On alloys and other crystals with few anions or none in our tests, it missed measured formation enthalpies by 0.05 eV per atom and volumes by 1.5% on average. Its competing phases and elements may have used any of our builds. Put on one zero, their energies agreed within 0.13 meV per atom in nine of ten, but about one magnetic run in fifty ended in another state."}, "notes": ["A learned potential took the relaxation's first steps, and DFT finished it. No distortion of lower symmetry was looked for, except any that an order of spins or orbitals brings, so the crystal may be unstable against one.", "The values with spin–orbit coupling rest on a further run, with no atom moved. All the others leave it out.", "The hull is built from a list of measured and predicted phases of these elements, in the same method. Most of those were relaxed by a learned potential and then loosely by DFT, which in a few left the potential's cell as it was.", "In our tests the cohesive energies of 22 transition metals missed by 0.4 eV per atom on average, and a compound carries its elements' errors in proportion.", "The states at the Fermi level are averaged over about 0.1 eV.", "A label such as Nb1 counts that element's sites, in the structure's order.", "The formation energy is relative to bcc Nb, hcp Ru and grey Sn.", "Our list of phases has no other structure of this formula, so none was compared.", "r²SCAN puts grey tin, the reference for Sn, about 0.1 eV per atom too far below white tin, the metal (against the real difference in Mehl et al., arXiv:2010.07168). So a metal's formation energy can be about 0.1 eV too high for each Sn atom, as our fit to measured intermetallics also finds, with a wide scatter. That changes its energy above the hull only where elemental Sn is a competing phase."], "values": {"formation_energy_eV_per_atom": -0.28, "energy_above_hull_meV_per_atom": 48, "cohesive_energy_eV_per_atom": 6.38, "band_gap_eV": 0.0, "states_at_fermi_level_per_eV_per_atom": 0.84, "unenhanced_sommerfeld_coefficient_mJ_per_K2_per_mol_of_atoms": 1.98, "density_g_per_cm3": 10.38, "volume_Å3_per_atom": 15.86, "magnetic_order": "none", "formation_energy_with_spin_orbit_eV_per_atom": -0.28, "band_gap_with_spin_orbit_eV": 0.0, "states_at_fermi_level_with_spin_orbit_per_eV_per_atom": 0.84, "dimensions_of_bonding": 3, "is_polar": false, "nearest_neighbours_Å": {"Nb–Ru": 2.65, "Ru–Sn": 2.67}, "neighbours": {"Nb1": "8 Ru (4 at 2.83 and 4 at 2.85 Å) and 4 Nb at 2.89 Å [cuboctahedron]", "Nb2": "8 Ru (2 at 2.67, 4 at 2.71 and 2 at 2.74 Å), 2 Sn at 3.13 Å and 4 Nb (2 at 3.16 and 2 at 3.40 Å)", "Nb3": "8 Ru (2 at 2.65, 4 at 2.82 and 2 at 2.85 Å) and 6 Nb (2 at 2.89, 2 at 3.16 and 2 at 3.40 Å)", "Ru1": "6 Nb (2 at 2.65, 2 at 2.74 and 2 at 2.85 Å), 2 Sn at 2.67 Å and 5 Ru (4 at 3.10 and 1 at 3.11 Å)", "Ru2": "7 Nb at 2.67 to 2.85 Å, 1 Sn at 2.73 Å and 4 Ru (2 at 2.99 and 2 at 3.10 Å)", "Sn": "8 Ru (4 at 2.67 and 4 at 2.73 Å) and 4 Nb at 3.13 Å"}, "lowest_mixture_of_other_formulas": [{"formula": "NbRu", "space_group": "Immm", "share_of_atoms": 0.542, "formation_energy_eV_per_atom": -0.309, "structure_is_by_analogy": true}, {"formula": "Nb2Ru3Sn2", "space_group": "R3m", "share_of_atoms": 0.292, "formation_energy_eV_per_atom": -0.383, "structure_is_from": "OQMD"}, {"formula": "Nb3Ru5", "space_group": "Pbam", "share_of_atoms": 0.167, "formation_energy_eV_per_atom": -0.292, "structure_is_from": "our own calculations"}], "energy_above_that_mixture_meV_per_atom": 48}, "structure": {"cell": {"a": 4.354, "b": 6.772, "c": 12.904}, "sites": [["Nb", "2a", 0, 0, 0], ["Nb", "4i", 0, 0, 0.3255], ["Nb", "4j", 0.5, 0, 0.1478], ["Ru", "4h", 0, 0.2294, 0.5], ["Ru", "8l", 0, 0.2613, 0.1707], ["Sn", "2d", 0.5, 0, 0.5]], "relaxed_in": "r²SCAN", "before_relaxation": {"source": "a calculated one from the Alexandria database", "space_group": "Immm", "cell": {"a": 4.374, "b": 6.85, "c": 12.972}, "sites": [["Nb", "2a", 0, 0, 0], ["Nb", "4i", 0, 0, 0.3253], ["Nb", "4j", 0.5, 0, 0.1499], ["Ru", "4h", 0, 0.2317, 0.5], ["Ru", "8l", 0, 0.2596, 0.1703], ["Sn", "2d", 0.5, 0, 0.5]]}}, "notes_on_the_results": {"notes": ["No lower state came from starting with parallel or opposed spins."]}, "run_times": {"relaxation_and_ground_state": ["The learned potential PET-MAD, first guess at the structure, which DFT may not use (12 atoms): 17 s on 4 vCPUs (AMD EPYC).", "r²SCAN single point, 13 runs (12 atoms): from 13 s (192 k-points, light settings) to 37 s (192 k-points, spin-polarised, light settings) on 4 vCPUs (AMD EPYC), summing to 6.2 min.", "r²SCAN single point (12 atoms, 480 k-points): 15 s on 16 vCPUs (AMD EPYC).", "r²SCAN relaxation, 2 runs (12 atoms): 7 s (192 k-points, 7 steps) and 21 s (480 k-points, 5 steps) on 16 vCPUs (AMD EPYC).", "r²SCAN single point with band energies (12 atoms, 243 k-points, bands at 193 k-points): 13 s on 16 vCPUs (AMD EPYC).", "r²SCAN single point with density of states (12 atoms, 135 k-points, 1,080-point k-mesh for the density of states): 13 s on 16 vCPUs (AMD EPYC).", "r²SCAN+SOC single point with density of states (12 atoms, 135 k-points, 1,080-point k-mesh for the density of states): 37 s on 16 vCPUs (AMD EPYC).", "Together these used 54 vCPU-minutes."]}}